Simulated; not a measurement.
{"series": "The ions of MoCl₅₋ₙIₙ, in the gas", "what_changes": "the number of Cl ligands that I replaces, n", "about": "These values are gathered from the members' own records, and the series may have further members that aren't given here. A pair of members is compared in the methods that have both. The methods disagree on it if two put it in opposite orders, each by more than any stated margin, and it's otherwise too close to tell if one is within that margin. Signs are counted likewise. A percentage is null where the mean size is within the margin. Agreement between methods doesn't show that they're right.", "quantities": [{"quantity": "the vertical ionisation energy, in eV", "methods_and_checks": ["Single points in PySCF, in a triple-zeta basis with diffuse functions (quadruple zeta for CCSD(T)), on ωB97X-D3(BJ) structures, with a shared spin–orbit shift and, unless the value is vertical, zero-point energy. A member may never have been made. The check that follows covers only the members that are marked as within it. On 24 measured vertical ionisation energies of transition metals' compounds (d⁰ and d¹⁰ halides and oxides, metallocenes and two carbonyls), ωB97M-V is off by a mean of 0.22 eV (2.3%), which passes the limit of 5% that was set beforehand, as do its trends."], "members": [{"member": "MoCl5", "note": "ωB97M-V is 0.39 eV from CCSD(T) for this value, so the main value is unsure. CCSD(T) is unsure, since its triples move it by 0.68 eV for this value.", "ωB97M-V": 9.56, "PBE0-D3(BJ)": 9.25, "r²SCAN-D4": 8.87, "B2GP-PLYP-D3(BJ)": 8.86, "CCSD(T)": 9.17}, {"member": "MoCl4I", "note": "ωB97M-V is 0.44 eV from CCSD(T) for this value, so the main value is unsure. CCSD(T) is unsure, since its triples move it by 0.62 eV for this value.", "ωB97M-V": 9.3, "PBE0-D3(BJ)": 8.96, "r²SCAN-D4": 8.61, "B2GP-PLYP-D3(BJ)": 8.53, "CCSD(T)": 8.85}, {"member": "MoI5", "ωB97M-V": 8.32, "PBE0-D3(BJ)": 7.88, "r²SCAN-D4": 7.71, "B2GP-PLYP-D3(BJ)": 7.8, "CCSD(T)": 7.99}], "agreement": {"margin": 0.05, "all methods": {"on_each_member's_sign": {"agree": 3, "disagree": 0}, "on_each_pair's_order": {"agree": 3, "disagree": 0}}, "PBE0-D3(BJ) against ωB97M-V": {"on_each_member's_sign": {"agree": 3, "disagree": 0}, "on_each_pair's_order": {"agree": 3, "disagree": 0}, "mean_difference": -0.363, "mean_absolute_difference_as_percent_of_the_mean_size": 4.0, "mean_absolute_difference_in_changes_between_members_as_percent_of_their_mean_size": 10.5}, "r²SCAN-D4 against ωB97M-V": {"on_each_member's_sign": {"agree": 3, "disagree": 0}, "on_each_pair's_order": {"agree": 3, "disagree": 0}, "mean_difference": -0.663, "mean_absolute_difference_as_percent_of_the_mean_size": 7.3, "mean_absolute_difference_in_changes_between_members_as_percent_of_their_mean_size": 6.5}, "B2GP-PLYP-D3(BJ) against ωB97M-V": {"on_each_member's_sign": {"agree": 3, "disagree": 0}, "on_each_pair's_order": {"agree": 3, "disagree": 0}, "mean_difference": -0.663, "mean_absolute_difference_as_percent_of_the_mean_size": 7.3, "mean_absolute_difference_in_changes_between_members_as_percent_of_their_mean_size": 20.2}, "CCSD(T) against ωB97M-V": {"on_each_member's_sign": {"agree": 3, "disagree": 0}, "on_each_pair's_order": {"agree": 3, "disagree": 0}, "mean_difference": -0.39, "mean_absolute_difference_as_percent_of_the_mean_size": 4.3, "mean_absolute_difference_in_changes_between_members_as_percent_of_their_mean_size": 9.7}}}, {"quantity": "the adiabatic ionisation energy, in eV", "methods_and_checks": ["Single points in PySCF, in a triple-zeta basis with diffuse functions (quadruple zeta for CCSD(T)), on ωB97X-D3(BJ) structures, with a shared spin–orbit shift and, unless the value is vertical, zero-point energy. A member may never have been made. Each ion has the lowest form that any start reached. Other isomers weren't searched for, and may lie lower. The check that follows covers only the members that are marked as within it. On 23 measured adiabatic ionisation energies of transition metals' compounds (small oxides, carbonyls, Cp compounds and three monofluorides), ωB97M-V is off by a mean of 0.22 eV (2.9%), which passes the limit of 5% that was set beforehand, as do its trends."], "members": [{"member": "MoCl5", "ωB97M-V": 9.47, "PBE0-D3(BJ)": 9.17, "r²SCAN-D4": 8.88, "B2GP-PLYP-D3(BJ)": 8.88, "CCSD(T)": 9.16}, {"member": "MoCl4I", "note": "ωB97M-V is 0.37 eV from CCSD(T) for this value, so the main value is unsure. The triplet of MoCl4I⁺ lies too close to its singlet to be sure of its spin.", "ωB97M-V": 9.22, "PBE0-D3(BJ)": 8.91, "r²SCAN-D4": 8.65, "B2GP-PLYP-D3(BJ)": 8.53, "CCSD(T)": 8.85}, {"member": "MoI5", "note": "MoI5⁺ has 1 new I–I contact at a bonding distance (2.98 Å). So this value isn't comparable with an intact ion's. The methods disagree on the form of MoI5⁺: another is lower in ωB97M-V, by up to 0.13 eV. In r²SCAN-D4 the adiabatic ionisation energy is above the vertical one, by up to 0.14 eV in electronic energy, which a method's own lowest structures and states couldn't give. These are single points on ωB97X-D3(BJ)'s, so at least one of the two values is poor there. Its own record has more doubts.", "ωB97M-V": 8.15, "PBE0-D3(BJ)": 7.96, "r²SCAN-D4": 7.9, "B2GP-PLYP-D3(BJ)": 7.95, "CCSD(T)": 8.07}], "agreement": {"margin": 0.05, "all methods": {"on_each_member's_sign": {"agree": 3, "disagree": 0}, "on_each_pair's_order": {"agree": 3, "disagree": 0}}, "PBE0-D3(BJ) against ωB97M-V": {"on_each_member's_sign": {"agree": 3, "disagree": 0}, "on_each_pair's_order": {"agree": 3, "disagree": 0}, "mean_difference": -0.267, "mean_absolute_difference_as_percent_of_the_mean_size": 3.0, "mean_absolute_difference_in_changes_between_members_as_percent_of_their_mean_size": 9.1}, "r²SCAN-D4 against ωB97M-V": {"on_each_member's_sign": {"agree": 3, "disagree": 0}, "on_each_pair's_order": {"agree": 3, "disagree": 0}, "mean_difference": -0.47, "mean_absolute_difference_as_percent_of_the_mean_size": 5.3, "mean_absolute_difference_in_changes_between_members_as_percent_of_their_mean_size": 25.8}, "B2GP-PLYP-D3(BJ) against ωB97M-V": {"on_each_member's_sign": {"agree": 3, "disagree": 0}, "on_each_pair's_order": {"agree": 3, "disagree": 0}, "mean_difference": -0.493, "mean_absolute_difference_as_percent_of_the_mean_size": 5.5, "mean_absolute_difference_in_changes_between_members_as_percent_of_their_mean_size": 37.1}, "CCSD(T) against ωB97M-V": {"on_each_member's_sign": {"agree": 3, "disagree": 0}, "on_each_pair's_order": {"agree": 3, "disagree": 0}, "mean_difference": -0.253, "mean_absolute_difference_as_percent_of_the_mean_size": 2.8, "mean_absolute_difference_in_changes_between_members_as_percent_of_their_mean_size": 22.0}}}, {"quantity": "the adiabatic electron affinity, in eV", "methods_and_checks": ["Single points in PySCF, in a triple-zeta basis with diffuse functions (quadruple zeta for CCSD(T)), on ωB97X-D3(BJ) structures, with a shared spin–orbit shift and, unless the value is vertical, zero-point energy. A member may never have been made. Each ion has the lowest form that any start reached. Other isomers weren't searched for, and may lie lower. The check that follows covers only the members that are marked as within it. On 36 measured adiabatic electron affinities of transition metals' compounds (mostly oxides and carbonyls, with only two halides), ωB97M-V is off by a mean of 0.20 eV (9.8%), which passes the limit of 12% that was set beforehand, as do its trends."], "members": [{"member": "MoCl5", "ωB97M-V": 4.39, "PBE0-D3(BJ)": 4.1, "r²SCAN-D4": 3.89, "B2GP-PLYP-D3(BJ)": 3.98, "CCSD(T)": 4.2}, {"member": "MoCl4I", "ωB97M-V": 4.42, "PBE0-D3(BJ)": 4.09, "r²SCAN-D4": 3.88, "B2GP-PLYP-D3(BJ)": 3.9, "CCSD(T)": 4.16}, {"member": "MoI5", "note": "ωB97M-V is 0.37 eV from CCSD(T) for this value, so the main value is unsure. In r²SCAN-D4 the adiabatic affinity is above the vertical detachment energy, by up to 0.10 eV in electronic energy, which a method's own lowest structures and states couldn't give. These are single points on ωB97X-D3(BJ)'s, so at least one of the two values is poor there.", "ωB97M-V": 4.44, "PBE0-D3(BJ)": 4.07, "r²SCAN-D4": 3.92, "B2GP-PLYP-D3(BJ)": 3.68, "CCSD(T)": 4.07}], "agreement": {"margin": 0.05, "all methods": {"on_each_member's_sign": {"agree": 3, "disagree": 0}, "on_each_pair's_order": {"agree": 0, "disagree": 0, "too_close_to_tell": 3}}, "PBE0-D3(BJ) against ωB97M-V": {"on_each_member's_sign": {"agree": 3, "disagree": 0}, "on_each_pair's_order": {"agree": 0, "disagree": 0, "too_close_to_tell": 3}, "mean_difference": -0.33, "mean_absolute_difference_as_percent_of_the_mean_size": 7.5, "mean_absolute_difference_in_changes_between_members_as_percent_of_their_mean_size": null}, "r²SCAN-D4 against ωB97M-V": {"on_each_member's_sign": {"agree": 3, "disagree": 0}, "on_each_pair's_order": {"agree": 0, "disagree": 0, "too_close_to_tell": 3}, "mean_difference": -0.52, "mean_absolute_difference_as_percent_of_the_mean_size": 11.8, "mean_absolute_difference_in_changes_between_members_as_percent_of_their_mean_size": null}, "B2GP-PLYP-D3(BJ) against ωB97M-V": {"on_each_member's_sign": {"agree": 3, "disagree": 0}, "on_each_pair's_order": {"agree": 0, "disagree": 0, "too_close_to_tell": 3}, "mean_difference": -0.563, "mean_absolute_difference_as_percent_of_the_mean_size": 12.8, "mean_absolute_difference_in_changes_between_members_as_percent_of_their_mean_size": null}, "CCSD(T) against ωB97M-V": {"on_each_member's_sign": {"agree": 3, "disagree": 0}, "on_each_pair's_order": {"agree": 0, "disagree": 0, "too_close_to_tell": 3}, "mean_difference": -0.273, "mean_absolute_difference_as_percent_of_the_mean_size": 6.2, "mean_absolute_difference_in_changes_between_members_as_percent_of_their_mean_size": null}}}, {"quantity": "the peak of the total cross section for ionisation by electrons, in Å²", "methods_and_checks": ["The binary-encounter-Bethe (BEB) model, on PySCF's Hartree–Fock orbitals with its threshold moved to DFT's ionisation energy, or on G₀W₀'s levels from ωB97X-D3(BJ). Both have core potentials beyond Ne. On 1 measured peak cross section of a transition metal's compound, BEB on Hartree–Fock's levels is off by 0.30 Å² (2.0%), but that is too few to judge."], "members": [{"member": "MoCl5", "BEB on Hartree–Fock's levels": 18.4, "BEB on G₀W₀'s levels": 21.9}, {"member": "MoCl4I", "BEB on Hartree–Fock's levels": 20.4, "BEB on G₀W₀'s levels": 24.1}, {"member": "MoI5", "BEB on Hartree–Fock's levels": 29.5, "BEB on G₀W₀'s levels": 34.6}], "agreement": {"BEB on G₀W₀'s levels against BEB on Hartree–Fock's levels": {"on_each_member's_sign": {"agree": 3, "disagree": 0}, "on_each_pair's_order": {"agree": 3, "disagree": 0}, "mean_difference": 4.1, "mean_absolute_difference_as_percent_of_the_mean_size": 18.0, "mean_absolute_difference_in_changes_between_members_as_percent_of_their_mean_size": 14.4}}}, {"quantity": "the mean static electronic polarisability, in Å³", "methods_and_checks": ["ωB97M-V without its VV10 term, in PySCF, with all electrons in x2c-TZVPPall and diffuse functions. The polarisability is the electronic part alone, from the dipole in small static fields. The check that follows covers only the members that are marked as within it. On 16 measured polarisabilities (of hydrides, halides, three metallocenes and OsO4), ωB97M-V is off by a mean of 0.31 Å³ (3.6%), which passes the limit of 6% that was set beforehand, as do its trends."], "members": [{"member": "MoCl5", "ωB97M-V": 18.4}, {"member": "MoCl4I", "ωB97M-V": 21.8}, {"member": "MoI5", "ωB97M-V": 34.8}]}]}